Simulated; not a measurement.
{"title": "SiH₃* → SiH₂* + H*, at neighbouring atoms of two dimers in one row (Ge–SiH₃ and Ge–H) on Ge(001)-2×1", "sort": "decomposition of an adsorbed fragment", "process": "epitaxy on Ge from the vapour, or its doping, pretreatment or contamination", "equation": "SiH₃* → SiH₂* + H*", "surface": "Ge(001)-2×1: rows of dimers, eight to a cell. It is clean but for the reacting site. The site is neighbouring atoms of two dimers in one row (Ge and Ge), of which the first bears SiH₃ and the second H. In the equation, * marks a group on the surface.", "series": [{"series": "decomposition of an adsorbed fragment, as the site changes (reaction: SiH₃* → SiH₂* + H*; crystal: Ge; face: (001)-2×1; cover of the other sites: none; other atom's group: H)", "what_changes": "the site", "here": "at neighbouring atoms of two dimers in one row (Ge–SiH₃ and Ge–H)"}, {"series": "decomposition of an adsorbed fragment, as the crystal changes (reaction: SiH₃* → SiH₂* + H*; face: (001)-2×1; cover of the other sites: none; site: neighbouring atoms of two dimers in one row; other atom's group: H)", "what_changes": "the crystal", "here": "Ge, at neighbouring atoms of two dimers in one row (Ge–SiH₃ and Ge–H)"}, {"series": "decomposition of an adsorbed fragment, as the reaction changes (crystal: Ge; face: (001)-2×1; cover of the other sites: none; site: neighbouring atoms of two dimers in one row; other atom's group: H)", "what_changes": "the reaction", "here": "SiH₃* → SiH₂* + H*, at neighbouring atoms of two dimers in one row (Ge–SiH₃ and Ge–H)"}], "method": {"slab": "The slab has 7 atomic layers, and was built at the bulk's r²SCAN+rVV10 lattice constants. Its lowest two layers are held, as is the underside's ending of H. The top's reconstruction and cover were chosen, and weren't tested against others. For this record DFT relaxed all but the 64 held atoms of the slab's 149 (Ge₁₁₂SiH₃₆), in a periodic cell of 16.00 by 16.00 Å at 90° (2.56 nm²) that is 25 Å high.", "dft": "Plane-wave PAW DFT in our DFT code, with a cutoff of 510 eV (around which the plane waves fade out), the single k-point (0.25, 0.25), Gaussian smearing of 0.02 eV and a dipole correction. Structures were converged on r²SCAN+rVV10's own forces, to 0.03 eV/Å unless a doubt says otherwise, by our optimiser, in which a learned potential only chooses the next point. Each energy is then a single point with a search for lower electronic states, magnetic ones included. The values in HSE06-D3(BJ), rev-vdW-DF2 and RPBE are such single points on r²SCAN+rVV10's structures, and not those methods' own minima or saddles. RPBE has no dispersion term, so can put a state that dispersion binds, as it does a large adsorbed molecule, far too high.", "search": "Paths were searched with the potential PET-MAD (PET-MAD-S 1.6, learned from r²SCAN without spin), with D3(BJ) added. From 7 choices of reacting atoms it relaxed 95 poses with the bonds half made, tried to climb from 16 of them to saddles, and drove the bonds from 10 other starts, and found 7 paths, repeats included. The choices were of these sorts: the group's H moves to a surface Ge atom that is bonded to its site, and its Si atom bonds to a surface Ge atom that is bonded to its site; the group's H moves to a surface Ge atom that is bonded to its site, and its Si atom bonds to a surface Ge atom that is two bonds from its site; the group's H moves to a surface Ge atom that is two bonds from its site, and its Si atom bonds to a surface Ge atom that is bonded to its site; the group's H moves to a surface Ge atom that is three or more bonds from its site, and its Si atom bonds to a surface Ge atom that is bonded to its site; the group's H moves to a surface Ge atom that is three or more bonds from its site, and its Si atom bonds to a surface Ge atom that is two bonds from its site. 2 of the lowest paths were then tried in DFT. The record gives one that runs downhill from the gas if there is one, and otherwise the lowest, preferring those without side reactions. Each saddle has a negative curvature in DFT, and was followed down on both sides. A lower path, or another reaction altogether, may exist.", "zero_point_terms": "They are harmonic, from the vibrations of 10 atoms at and around the reacting bonds, with all the others held. Each is for r²SCAN+rVV10's own states, and needn't suit a method whose value is between others.", "warnings": "The optimiser's points go through the program's interface for dynamics, which can warn of a trajectory's energy whenever the search jumps to an unrelated structure. A real change of electronic state at a given structure shows against its single point, and is then listed as a doubt."}, "known_errors": ["This sort of step missed our check against measurements. Against a barrier that we estimated from the measured lifetime of SiH₃ on Si(001) and an assumed prefactor, with zero-point terms added and the lowest of our mechanisms, r²SCAN+rVV10 was 0.34 eV too low (36% of its size). On the same structures the error was 0.34 eV (37%) in HSE06-D3(BJ), 0.53 eV (56%) in rev-vdW-DF2, 0.40 eV (43%) in RPBE.", "In 94 random steps of this kind, a second search with two to four times the tries found a path more than 0.1 eV lower, or one with no barrier, in 6, where barriers averaged 1.0 eV. Six slower ones hadn't ended, and neither search can find a mechanism that wasn't among its routes.", "On our structures, mostly of non-metals, VASP's single points repeated 133 of r²SCAN+rVV10's barriers to 0.008 eV on average (1% of their mean size), and 159 reaction energies to 0.012 eV (1%). A finer k-mesh moved such values by under 0.01 eV on average (under 1%), and by 0.17 eV at most.", "Energies are electronic ones, extrapolated to no smearing, with no zero-point, thermal or entropy terms and no spin–orbit coupling. They hold for this slab and coverage, and the slab's size wasn't varied for this case."], "doubts": ["Some of these results are doubtful; see the notes after them."], "reacting_bonds": {"site_and_mechanism": "the group's H moves to a surface Ge atom that is bonded to its site, and its Si atom bonds to a surface Ge atom that is bonded to its site", "bonds_to_form": ["H148–Ge12", "Si146–Ge12"], "bonds_to_break": ["Si146–H148"], "bonds_free_to_break_or_stay": ["Ge11–Ge12"]}, "outcome": "One saddle was found on the path.", "values": [{"quantity": "barrier", "definition": "The energy of the saddle less that of the surface before the step.", "eV": {"r²SCAN+rVV10": 0.6, "HSE06-D3(BJ)": 0.62, "rev-vdW-DF2": 0.65, "RPBE": 0.76}, "agreement": "The slab's 3 methods with dispersion span 0.05 eV, or 8% of r²SCAN+rVV10's value.", "zero_point_term_to_add_eV": {"r²SCAN+rVV10": -0.06}}, {"quantity": "reverse barrier", "definition": "The energy of the saddle less that of the path's end.", "eV": {"r²SCAN+rVV10": 0.53, "HSE06-D3(BJ)": 0.53, "rev-vdW-DF2": 0.26, "RPBE": 0.26}, "agreement": "The slab's 3 methods with dispersion span 0.27 eV, or 51% of r²SCAN+rVV10's value.", "zero_point_term_to_add_eV": {"r²SCAN+rVV10": -0.04}}, {"quantity": "reaction energy", "definition": "The energy of the path's end less that of the surface before the step. It's negative where the step releases energy. The product is the minimum in which this path ends, relaxed again from a start with unpaired spins, and may not be the lowest.", "eV": {"r²SCAN+rVV10": 0.07, "HSE06-D3(BJ)": 0.09, "rev-vdW-DF2": 0.38, "RPBE": 0.5}, "agreement": "The slab's 3 methods with dispersion agree on the sign, and span 0.31 eV. RPBE, without dispersion, has the same sign as r²SCAN+rVV10.", "zero_point_term_to_add_eV": {"r²SCAN+rVV10": -0.01}}, {"quantity": "reaction energy to the lowest product found", "definition": "The same equation's energy, to the lowest product of a separate search over sites and conformers, which a learned potential proposed and DFT relaxed. No path to that product was calculated. This case's series take this value. Its route or site, before it relaxed: the group's H moves to a surface Ge atom that is three or more bonds from its site, and its Si atom bonds to a surface Ge atom that is two bonds from its site. In it Ge7 is bonded to Si146, Ge23, Ge19 and Ge8; Ge16 is bonded to H148, Ge32, Ge28 and Ge15; Si146 is bonded to H147, H149, Ge7 and Ge11; H148 is bonded to Ge16.", "eV": {"r²SCAN+rVV10": -0.2, "HSE06-D3(BJ)": -0.14, "rev-vdW-DF2": 0.0, "RPBE": 0.09}, "agreement": "The slab's 3 methods with dispersion span 0.20 eV, or 100% of r²SCAN+rVV10's value. RPBE, without dispersion, has the opposite sign to r²SCAN+rVV10."}], "rate_constants": {"about": "log₁₀ of rates in s⁻¹ over one saddle at one site, by harmonic transition-state theory. Each takes its method's energies, and r²SCAN+rVV10's quantum vibrations of the atoms that the zero-point terms cover, with those under 50 cm⁻¹ raised to that. The spread is that of the methods with dispersion. It isn't the whole error, since tunnelling, other paths, anharmonic motion and the other atoms' entropy are left out. None is given where a barrier is too low for the theory, or from a molecule that the method binds by under 3kT. They haven't been checked against measurements, and aren't rates of growth or etching.", "tables": [{"of": "From the surface before the step over the saddle.", "rates": [{"celsius": 300, "log10_per_second": {"r²SCAN+rVV10": 7.2, "HSE06-D3(BJ)": 7.0, "rev-vdW-DF2": 6.8, "RPBE": 5.7}, "spread_in_decades": 0.4}, {"celsius": 400, "log10_per_second": {"r²SCAN+rVV10": 7.9, "HSE06-D3(BJ)": 7.7, "rev-vdW-DF2": 7.5, "RPBE": 6.7}, "spread_in_decades": 0.4}, {"celsius": 500, "log10_per_second": {"r²SCAN+rVV10": 8.4, "HSE06-D3(BJ)": 8.3, "rev-vdW-DF2": 8.1, "RPBE": 7.4}, "spread_in_decades": 0.3}]}, {"of": "Backwards from the path's end over the saddle.", "rates": [{"celsius": 300, "log10_per_second": {"r²SCAN+rVV10": 8.6, "HSE06-D3(BJ)": 8.7, "rev-vdW-DF2": 11.0, "RPBE": 11.0}, "spread_in_decades": 2.4}, {"celsius": 400, "log10_per_second": {"r²SCAN+rVV10": 9.3, "HSE06-D3(BJ)": 9.3, "rev-vdW-DF2": 11.3, "RPBE": 11.3}, "spread_in_decades": 2.0}, {"celsius": 500, "log10_per_second": {"r²SCAN+rVV10": 9.8, "HSE06-D3(BJ)": 9.8, "rev-vdW-DF2": 11.6, "RPBE": 11.6}, "spread_in_decades": 1.8}]}]}, "states": {"about": "All of these are r²SCAN+rVV10's, unless a key names another method. An atom's number is its place in the cell, and a bonded neighbour is any atom within about 1.3 times the sum of the covalent radii, which at a saddle can be a mere contact. Energies count from the surface before the step, with any arriving gas far away. An imaginary wavenumber is from DFT's curvature along a direction that the optimiser's model gave, so its size is a lower limit. Stiff vibrations are the harmonic ones above 1300 cm⁻¹, of the atoms around the reacting bonds alone. Bader's charges are left out where their basins were doubtful, and on a slab with covalent bonds between like atoms, where their signs can mislead. Löwdin's are on another scale, and are too positive by the electrons that their orbitals miss, as their mean shows. Atoms' moments are Hirshfeld's. A slab's gap and edges are those of the whole thin slab at its k-points, surface states and underside included, so they aren't the material's own. Those points omit Γ, so they can overstate even the slab's gap, and serve only to compare states. The dipole is the whole cell's, and is positive where its positive end is on top.", "in_order": [{"state": "the surface before the step", "is": "a minimum", "energy_eV": 0.0, "lengths_Å": {"H148–Ge12": 4.39, "Si146–Ge12": 4.09, "Si146–H148": 1.48, "Ge11–Ge12": 2.5}, "stiff_vibrations_per_cm": [2204, 2214, 2224], "bonded_neighbours_Å": {"Ge11": "Si146 2.37, Ge23 2.45, Ge27 2.46, Ge12 2.50", "Ge12": "Ge28 2.42, Ge24 2.43, Ge11 2.50", "Si146": "H148 1.48, H147 1.49, H149 1.49, Ge11 2.37", "H148": "Si146 1.48"}, "loewdin_charges_e": {"Ge11": -0.03, "Ge12": 0.19, "Si146": 0.45, "H148": -0.06, "mean of all atoms": 0.03}, "gap_eV": {"r²SCAN+rVV10": 0.72, "HSE06-D3(BJ)": 1.06}, "band_edges_from_the_vacuum_eV": {"r²SCAN+rVV10": {"highest_filled": -5.09, "lowest_empty": -4.37}, "HSE06-D3(BJ)": {"highest_filled": -5.19, "lowest_empty": -4.13}}, "dipole_e_Å": -0.05}, {"state": "the path's start", "is": "a minimum", "energy_eV": 0.0, "lengths_Å": {"H148–Ge12": 4.45, "Si146–Ge12": 4.08, "Si146–H148": 1.48, "Ge11–Ge12": 2.5}}, {"state": "the saddle", "is": "a saddle", "energy_eV": 0.6, "lengths_Å": {"H148–Ge12": 1.61, "Si146–Ge12": 2.54, "Si146–H148": 2.14, "Ge11–Ge12": 2.97}, "angles_deg": {"Si146–H148–Ge12": 84, "Ge11–Ge12–H148": 105, "H148–Si146–Ge12": 39, "Ge11–Ge12–Si146": 48}, "imaginary_wavenumber_per_cm": 255, "stiff_vibrations_per_cm": [1761, 2218, 2247], "bonded_neighbours_Å": {"Ge11": "Si146 2.28, Ge23 2.45, Ge27 2.46, Ge12 2.97", "Ge12": "H148 1.61, Ge24 2.46, Ge28 2.46, Ge11 2.97, Si146 2.54", "Si146": "H149 1.48, H147 1.48, Ge11 2.28, Ge12 2.54", "H148": "Ge12 1.61"}, "loewdin_charges_e": {"Ge11": 0.05, "Ge12": 0.05, "Si146": 0.49, "H148": -0.01, "mean of all atoms": 0.03}, "gap_eV": {"r²SCAN+rVV10": 0.74, "HSE06-D3(BJ)": 1.09}, "dipole_e_Å": 0.1}, {"state": "the path's end", "is": "a minimum", "energy_eV": 0.07, "lengths_Å": {"H148–Ge12": 1.55, "Si146–Ge12": 2.39, "Si146–H148": 3.27, "Ge11–Ge12": 3.87}, "stiff_vibrations_per_cm": [1998, 2170, 2186], "bonded_neighbours_Å": {"Ge11": "Si146 2.38, Ge23 2.44, Ge27 2.44", "Ge12": "H148 1.55, Si146 2.39, Ge28 2.44, Ge24 2.45", "Si146": "H147 1.49, H149 1.49, Ge11 2.38, Ge12 2.39", "H148": "Ge12 1.55"}, "loewdin_charges_e": {"Ge11": -0.02, "Ge12": 0.06, "Si146": 0.32, "H148": -0.03, "mean of all atoms": 0.03}, "moments_muB": {"cell": 0.0, "Ge16": -0.52, "Ge11": 0.52}, "gap_eV": {"r²SCAN+rVV10": 0.65, "HSE06-D3(BJ)": 1.0}, "dipole_e_Å": -0.06}]}, "structures": {"about": "Positions in Å of the reacting groups and the atoms that hold them, with the vacuum along +z. The slab is periodic in its plane, so two bonded atoms may be printed a cell apart. The minima and saddles are r²SCAN+rVV10's.", "the path's start": "Ge11 8.72 8.02 15.28; Ge12 11.19 8.02 14.88; Ge23 8.06 6.00 14.04; Ge24 11.92 5.84 14.09; Ge27 8.08 10.07 14.09; Ge28 11.91 10.21 14.12; Si146 8.13 7.83 17.57; H147 8.75 6.61 18.14; H148 8.57 9.02 18.34; H149 6.65 7.71 17.66", "the saddle": "Ge11 8.50 8.01 15.24; Ge12 11.46 8.01 15.10; Ge23 8.11 5.93 14.02; Ge24 11.88 5.81 14.09; Ge27 8.13 10.12 14.04; Ge28 11.87 10.23 14.11; Si146 9.86 7.97 17.07; H147 10.05 6.73 17.84; H148 11.95 7.99 16.63; H149 10.05 9.21 17.86", "the path's end": "Ge11 8.10 8.01 15.48; Ge12 11.97 7.97 15.44; Ge23 8.04 6.02 14.08; Ge24 11.94 5.91 14.13; Ge27 8.04 10.01 14.08; Ge28 11.95 9.99 14.07; Si146 10.04 8.02 16.85; H147 10.03 6.83 17.75; H148 13.26 8.00 16.29; H149 10.05 9.25 17.69"}, "notes_on_the_results": {"doubts": ["A further relaxation, which began with an unpaired electron on each lone dangling bond, lowered the path's end by 0.04 eV in r²SCAN+rVV10, and the values use that form. The way to it wasn't calculated, and any other state with two such bonds may be too high by about as much."]}, "run_times": ["relaxations with the learned potential PET-MAD and D3(BJ) (149 atoms): 50 s on 8 vCPUs (Intel Xeon).", "r²SCAN+rVV10 relaxation in our DFT code, with the learned potential PET-MAD choosing the steps, 14 runs (149 to 151 atoms): 140 to 1,280 s each on 16 vCPUs (AMD EPYC, Intel Xeon).", "r²SCAN+rVV10 single point in our DFT code, with a search for lower electronic states, 12 runs (149 atoms): 328 to 1,171 s each on 16 vCPUs (AMD EPYC, Intel Xeon, Intel Xeon 6975P-C).", "search for the step's paths with the learned potential PET-MAD and D3(BJ) (149 atoms): 4,121 s on 16 vCPUs (AMD EPYC).", "r²SCAN+rVV10 search for saddles and their ends in our DFT code, with the learned potential PET-MAD choosing the steps (149 atoms): 1,929 s on 16 vCPUs (Intel Xeon).", "rev-vdW-DF2 single point in our DFT code, with a search for lower electronic states, 2 runs (149 atoms): 181 to 186 s each on 16 vCPUs (AMD EPYC).", "RPBE single point in our DFT code, with a search for lower electronic states, 2 runs (149 atoms): 261 to 275 s each on 16 vCPUs (Intel Xeon, Intel Xeon 6975P-C).", "a run of our DFT code that needed more memory, 2 runs (149 atoms): 990 to 1,571 s each on 16 vCPUs (Intel Xeon).", "HSE06-D3(BJ) single point in our DFT code, with a search for lower electronic states, 2 runs (149 atoms): 1,965 to 2,147 s each on 32 vCPUs (AMD EPYC 9755, Intel Xeon).", "rev-vdW-DF2 single points on 2 structures in our DFT code, with a search for lower electronic states (149 atoms): 943 s on 16 vCPUs (Intel Xeon).", "RPBE single points on 2 structures in our DFT code, with a search for lower electronic states (149 atoms): 1,158 s on 16 vCPUs (Intel Xeon).", "HSE06-D3(BJ) single points on 2 structures in our DFT code, with a search for lower electronic states (149 atoms): 2,620 s on 32 vCPUs (Intel Xeon).", "r²SCAN+rVV10 force constants by finite differences in our DFT code, 3 runs (149 atoms): 1,389 to 7,231 s each on 16 vCPUs (AMD EPYC, Intel Xeon).", "search for the lowest product with the learned potential PET-MAD and D3(BJ) (149 atoms): 370 s on 16 vCPUs (Intel Xeon)."]}